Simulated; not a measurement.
{"formula": "Cu2CdSnS4", "space_group": "Pmn2_1", "property": "band gap under pressure", "method": {"name": "r²SCAN, from cells of slightly less and more volume with the shape and atoms relaxed, at 0 K", "program": "dft", "known_error": "In our tests of r²SCAN on nine mostly stiff crystals without moments, the gap's dE/d ln V was on average 1.0 eV from the measured one and its dE/dP 7 meV per GPa, though a soft crystal's error per GPa can be many times that."}, "notes": ["The slopes leave out spin–orbit coupling, which can change them.", "The remaining notes are on the crystal's structure and ground state.", "r²SCAN puts Cu's and Ag's filled d levels too high, so such a compound's gap is typically 0.6 to 1.1 eV too narrow, and can close."], "values": {"gap_slope_with_pressure_meV_per_GPa": 38.8, "gap_slope_with_log_volume_eV": -2.75, "least_direct_gap_slope_with_log_volume_eV": -2.75, "hydrostatic_bulk_modulus_GPa": 70.8}, "structure": {"cell": {"a": 7.853, "b": 6.719, "c": 6.43}, "sites": [["Cu", "4b", 0.2504, 0.1677, 0], ["Cd", "2a", 0, 0.3335, 0.5015], ["Sn", "2a", 0, 0.6737, 0.9994], ["S", "2a", 0, 0.3235, 0.8981], ["S", "2a", 0, 0.6951, 0.3787], ["S", "4b", 0.257, 0.1477, 0.3573]], "relaxed_in": "r²SCAN", "starting_structure": "a guess, made by putting other elements into a known structure and scaling its cell"}, "ground_state": {"method": "r²SCAN", "program": "dft", "energy_above_hull_meV_per_atom": 9, "band_gap_eV": 0.33, "band_gap_with_spin_orbit_eV": 0.31, "magnetic_order": "none"}, "notes_on_the_results": {"notes": ["With 1% less and more volume (steps of 0.01 in ln V), and the shape and atoms relaxed, the pressure changes by +0.73 and −0.69 GPa, which is a bulk modulus of 70.8 GPa. Each 1% of volume changes a by 0.34%, b by 0.36% and c by 0.29%.", "The r²SCAN gap changes by +28 meV when squeezed and by −27 meV when stretched, so dE/d ln V is −2.75 eV and dE/dP is 38.8 meV per GPa.", "The gap stays direct, so the least direct gap has nearly the same slope."]}, "run_times": {"this_property": ["r²SCAN relaxation in a fixed cell, 6 runs (16 atoms, 120 k-points): from 15 s (1 step) to 32 s (5 steps) on 16 vCPUs (AMD EPYC), summing to 2.3 min.", "r²SCAN single point with band energies, 3 runs (16 atoms, 72 k-points, bands at 47 k-points): 14 to 15 s each on 16 vCPUs (AMD EPYC), summing to 44 s.", "Together these used 49 vCPU-minutes."]}}